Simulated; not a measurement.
{"step": "Mo((CH3)3CN)(N(CH3)2)2* → Mo((CH3)3CN)(N(CH3)2)* + N(CH3)2*", "face": "Mo(110)", "about": "Part of a network of reactions for the thermal atomic layer deposition of Mo on itself. The slab was cut from the crystal at rev-vdW-DF2's lattice (a = 3.149 Å), and is 6.7 Å thick, with its lowest 50% of atoms held. In rev-vdW-DF2's tests of this slab with Cl, CO and an adatom, a finer k-mesh than the energies' moved an energy of adsorption by up to 0.03 eV (1.5%), a wider cell (where the site was the same) by 0.02 eV (0.8%), and more held layers by 0.02 eV (0.9%), where the percentages are of those energies' mean size. ", "method": "Plane-wave PAW DFT in our DFT code. rev-vdW-DF2 made the structures and vibrations, from starts that learned potentials proposed, and r²SCAN+rVV10, optB88-vdW and RPBE are single points on those structures. optB88-vdW is close kin to rev-vdW-DF2, so their agreement shows little, and RPBE has no dispersion, so it binds large fragments too weakly. A star marks what is adsorbed. Each fragment is alone in its cell on a clean face, where a film that grows is crowded and rough. Energies are electronic, with no zero-point energy unless they say so. The slab is Mo100, with its lowest 50 atoms held, in a cell of 1.75 nm² by 25 Å, with a dipole correction. Its k-mesh is 2×2 shifted for structures and 3×3 for energies, which are extrapolated from a Gaussian smearing of 0.2 eV. Each energy had a search for lower electronic states. rev-vdW-DF2's also tested for a magnet, and the other methods have spin only where it found one. Wavenumbers are with the slab held still, so by the reduced mass the stretch of a bond to one of its atoms is too low, by up to about half where that atom is much the lighter. Reactants and products are each at their lowest found, and apart, from runs that aren't among those timed here. Atoms count as bonded within 1.22 times the sum of their covalent radii plus 0.1 Å, and hollows of different stacking aren't told apart.", "search": "The learned potential PET-MAD began 18 scans and 40 guesses with the bonds half made, and refined the lowest, which it also tried at 24 other places. Another learned potential climbed from 32 copies of the lowest tops. DFT tried 3 of the lowest paths, and a lower one may exist. Moves between sites and conformers are taken to be faster than the step. One calculator jumped between all these structures, which is the likely cause of any warning on its trajectory's energy.", "known_errors": ["Against 15 barriers of small molecules on Ru, Rh, Ir and NiAl, derived from measurements (three are those of functionals that match molecular beams, one of them RPBE), the mean absolute error was 0.41 eV (46% of the mean size) in rev-vdW-DF2, 0.50 (55%) in r²SCAN+rVV10, 0.35 (39%) in optB88-vdW and 0.16 (18%) in RPBE. On average rev-vdW-DF2 put the 7 from the gas 0.56 eV (77%) too low, the 5 splittings on the surface 0.29 eV (31%) too low and the 3 recombinations 0.28 eV (22%) too high. In rev-vdW-DF2, 29 differences between them of over 0.2 eV (0.87 on average) were 58% off, and 86% had the right sign. So rev-vdW-DF2 missed our pass mark (0.2 eV and 25%, with differences under 50% off and 85% right in sign). RPBE met it. Trends between faces are barely tested. No measured case had a halogen, a precursor or a large ligand, or was on Mo or a silicide.", "In all 26 whole reactions that were checked against tabulated enthalpies (of metal halides, carbonyls and RuO₄), all four methods put the way from the gaseous precursor to the film too far uphill, by a mean 1.6 to 1.9 eV a molecule (47% to 57% of the mean size). Their spread doesn't show this error, and how it's shared among the steps is unknown.", "A random 162 steps were searched again on PET-MAD alone, about three times as hard and from another seed. In rev-vdW-DF2 its top was over 0.1 eV lower (about 14% of a typical barrier) in 24, and that much higher in 11. Only 10 of the lower ones were converged saddles that lead to the products, and those were at most 0.5 eV lower.", "As a test of the program alone, VASP made r²SCAN+rVV10 single points on the same structures for 1099 steps of smaller fragments without spin. Its barriers differed from our DFT code's by a mean 0.004 eV (0.6% of their mean size), and by at most 0.03."], "outcome": "The top is a saddle that was converged on DFT's forces, with a negative curvature along its mode. DFT relaxations from its two sides gave the structures before and after it. Those could stop at 0.05 eV/Å, so either may be a shelf and no true minimum.", "top_above_the_reactants_eV": {"rev-vdW-DF2": 0.58, "r²SCAN+rVV10": 0.6, "optB88-vdW": 0.59, "RPBE": 0.9, "range": "0.32 eV, 48% of their mean size (0.02 eV without RPBE)"}, "reaction_energy_eV": {"rev-vdW-DF2": -0.39, "r²SCAN+rVV10": -0.46, "optB88-vdW": -0.36, "RPBE": -0.21, "range": "0.25 eV, 70% of their mean size (0.10 eV without RPBE)", "signs": "agree"}, "rates": {"about": "By transition-state theory, at kT/h over the highest in free energy of the top and the two sides, with no tunnelling, diffusion or count of equivalent paths. Where two fragments meet, a constant is per site, and is to be multiplied by both coverages. The adsorbate's atoms vibrate harmonically on a rigid slab, with imaginary modes and those under 50 cm⁻¹ raised to that, which understates the entropy of what is loosely bound.", "°C": [200, 300, 400], "forward": {"rev-vdW-DF2_zero_point_change_to_the_top_eV": -0.04, "rev-vdW-DF2_prefactor_over_the_top_at_300_°C_per_s": "5.6e+12", "log10_rate_constant_per_s": {"rev-vdW-DF2": [6.9, 8.0, 8.7], "r²SCAN+rVV10": [6.7, 7.8, 8.6], "optB88-vdW": [6.8, 7.9, 8.6], "RPBE": [3.5, 5.2, 6.3], "range": [3.4, 2.8, 2.4], "range_without_RPBE": [0.2, 0.2, 0.1]}}, "backward": {"rev-vdW-DF2_zero_point_change_to_the_top_eV": 0.01, "rev-vdW-DF2_prefactor_over_the_top_at_300_°C_per_s": "4.3e+12", "log10_rate_constant_per_s": {"rev-vdW-DF2": [2.2, 4.1, 5.3], "r²SCAN+rVV10": [1.2, 3.2, 4.6], "optB88-vdW": [2.4, 4.2, 5.5], "RPBE": [0.7, 2.8, 4.3], "range": [1.7, 1.4, 1.2], "range_without_RPBE": [1.2, 1.0, 0.9]}}}, "in_rev-vdW-DF2": {"apart": {"Mo((CH3)3CN)(N(CH3)2)2*": "Mo to 4 Mo; C to 1 Mo; N to 2 Mo; N to 1 Mo", "Mo((CH3)3CN)(N(CH3)2)*": "Mo to 4 Mo; N to 3 Mo; N to 1 Mo", "N(CH3)2*": "N to 2 Mo"}, "along_the_path": {"before": {"eV_against_the_top_on_the_structures_mesh": -0.2, "parting_Mo1–N29_Å": 2.13, "bonded": "Mo to 4 Mo; N to 2 Mo; N to 1 Mo (×2)"}, "top": {"eV_against_the_top_on_the_structures_mesh": 0.0, "parting_Mo1–N29_Å": 2.35, "bonded": "Mo to 4 Mo; N to 2 Mo (×2); N to 1 Mo"}, "after": {"eV_against_the_top_on_the_structures_mesh": -0.28, "parting_Mo1–N29_Å": 3.31, "bonded": "Mo to 4 Mo; N to 3 Mo; N to 1 Mo; N to 2 Mo; H to 1 Mo"}}, "at_the_top": {"bonds_to_the_slab_Å": {"Mo1–Mo(s)": [2.44, 2.63, 2.66, 3.1], "N15–Mo(s)": [2.19, 2.21], "N20–Mo(s)": [2.23], "N29–Mo(s)": [2.36, 2.55]}, "own_bonds_Å": {"C2–C6": 1.54, "C6–C7": 1.53, "C6–C11": 1.53, "Mo1–N15": 2.01, "C6–N15": 1.51, "Mo1–N20": 2.15, "C16–N20": 1.47, "N20–C21": 1.48, "Mo1–N29": 2.35, "C25–N29": 1.48, "N29–C30": 1.48}, "bader_charge_e": -1.16, "bader_charges_e": {"Mo1": 0.9, "C2": -0.02, "C6": 0.33, "C7": 0.01, "C11": -0.01, "N15": -1.2, "C16": 0.3, "N20": -1.1, "C21": 0.29, "C25": 0.27, "N29": -1.1, "C30": 0.27}, "work_function_eV": {"clean": 4.84, "with_it": 3.68}, "d_band_centre_of_the_bonded_atoms_when_clean_eV": -0.2, "largest_move_of_a_slab_atom_Å": 0.25, "wavenumbers_cm-1": "30i 54 65 74 82 85 104 110 140 152 164 181 190 212 216 227 231 237 250 266 270 273 277 291 303 346 351 361 380 423 473 476 485 496 550 755 866 869 881 890 904 905 981 983 992 995 1054 1058 1078 1093 1098 1106 1131 1162 1179 1183 1200 1323 1326 1353 1362 1365 1381 1384 1389 1393 1399 1403 1409 1416 1420 1423 1427 1430 1431 1435 1440 1449 2738 2823 2836 2838 2850 2873 2877 2887 2892 2896 2897 2922 2940 2966 2968 2972 2983 2989 2990 2996 3041", "structure_Å": "Mo1 0.00 0.00 1.96; C2 1.73 0.62 4.21; H3 1.10 -0.29 4.30; H4 1.08 1.50 4.08; H5 2.24 0.74 5.18; C6 2.75 0.51 3.06; C7 3.74 -0.61 3.37; H8 4.27 -0.40 4.31; H9 3.26 -1.59 3.46; H10 4.51 -0.68 2.57; C11 3.51 1.83 2.98; H12 4.34 1.79 2.23; H13 4.01 2.06 3.93; H14 2.84 2.67 2.72; N15 1.99 0.25 1.78; C16 -2.90 0.59 3.07; H17 -3.78 1.26 2.96; H18 -3.14 -0.36 2.59; H19 -2.74 0.41 4.16; N20 -1.71 1.21 2.46; C21 -1.44 2.45 3.22; H22 -0.53 2.94 2.85; H23 -2.28 3.16 3.10; H24 -1.33 2.23 4.30; C25 0.79 -2.81 2.93; H26 1.76 -2.54 2.47; H27 0.76 -3.91 3.03; H28 0.74 -2.39 3.96; N29 -0.34 -2.32 2.11; C30 -1.55 -2.73 2.84; H31 -1.62 -2.21 3.82; H32 -2.46 -2.50 2.26; H33 -1.54 -3.82 3.03; Mo(s) -1.54 1.34 0.25; Mo(s) -0.68 -1.30 0.00; Mo(s) 1.19 1.41 0.08; Mo(s) 2.20 -1.14 0.10; Mo(s) 0.28 -3.74 0.08"}}, "notes": ["Whatever has over nine atoms other than H is in a wider cell than the rest. Each energy is taken against its own cell's clean slab."], "run_times": ["a search for a fragment's poses with the learned potential PET-MAD (133 atoms): 343 s on 16 vCPUs (AMD EPYC).", "a search for a step's saddles with the learned potential PET-MAD (133 atoms): 1,070 s on 16 vCPUs (AMD EPYC).", "rev-vdW-DF2 search for a saddle and its ends in our DFT code, with the learned potential PET-MAD choosing the steps, 2 runs (133 atoms): 982 to 1,585 s each on 16 vCPUs (AMD EPYC).", "rev-vdW-DF2 relaxation of a slab in our DFT code (100 atoms): 112 s on 16 vCPUs (AMD EPYC).", "rev-vdW-DF2 single point on a slab in our DFT code, with a search for lower electronic states, 3 runs (100 to 133 atoms): 64 to 610 s each on 16 vCPUs (AMD EPYC).", "r²SCAN+rVV10 single point on a slab in our DFT code, with a search for lower electronic states, 2 runs (100 to 133 atoms): 253 to 361 s each on 16 vCPUs (AMD EPYC).", "optB88-vdW single point on a slab in our DFT code, with a search for lower electronic states, 2 runs (100 to 133 atoms): 78 to 112 s each on 16 vCPUs (AMD EPYC).", "RPBE single point on a slab in our DFT code, with a search for lower electronic states, 2 runs (100 to 133 atoms): 63 to 104 s each on 16 vCPUs (AMD EPYC).", "searches for saddles and their ends with a learned potential, and not DFT (133 atoms): 26 s on one shared H100.", "rev-vdW-DF2 force constants of an adsorbate by finite differences in our DFT code, 6 runs (133 atoms): 912 to 1,277 s each on 16 vCPUs (AMD EPYC)."]}